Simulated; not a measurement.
{"formula": "MnFe2Sb2(PO4)6", "space_group": "R-3", "property": "relaxed structure and formation energy", "method": {"name": "r²SCAN+U (U = 1.7 eV on Mn and 2.5 eV on Fe)", "program": "dft", "known_error": "On oxides and halides with a U in our tests, it missed measured formation enthalpies by 0.03 eV per atom and volumes by 1% on average. Its competing phases and elements may have used one too. Put on one zero, their energies agreed within 0.13 meV per atom in nine of ten, but about one magnetic run in fifty ended in another state."}, "notes": ["A learned potential took the relaxation's first steps, and DFT finished it. No distortion of lower symmetry was looked for, except any that an order of spins or orbitals brings, so the crystal may be unstable against one.", "The values with spin–orbit coupling rest on a further run, with no atom moved and the spins started along c. All the others leave it out.", "The hull is built from a list of measured and predicted phases of these elements, in the same method. Most of those were relaxed by a learned potential and then loosely by DFT, which in a few left the potential's cell as it was.", "The energies of the metals with a U, and of O₂, F₂ and Cl₂, each have a shift that is fitted to measured formation enthalpies.", "A label such as O1 counts that element's sites, in the structure's order.", "The formation energy is relative to Mn's fitted energy, Fe's fitted energy, rhombohedral Sb, black P (measured enthalpies usually start from red P or else from white P, which lies higher) and O₂'s fitted energy.", "Our list of phases has no other structure of this formula, so none was compared.", "The relaxed crystal is itself among the listed phases, one from the Materials Project.", "In our tests on oxides, the gap in r²SCAN with a U missed measured ones by 0.5 eV on average, and was about as often too wide as too narrow.", "r²SCAN+U can choose the wrong magnetic order, or give one to a crystal that really has none."], "structure": {"cell": {"a": 8.367, "c": 21.799}, "sites": [["Mn", "3a", 0, 0, 0], ["Fe", "6c", 0, 0, 0.1461], ["Sb", "6c", 0, 0, 0.3545], ["P", "18f", 0.0067, 0.2943, 0.7492], ["O", "18f", 0.0016, 0.2002, 0.8084], ["O", "18f", 0.026, 0.191, 0.0804], ["O", "18f", 0.0744, 0.2206, 0.6953], ["O", "18f", 0.0799, 0.2194, 0.405]], "relaxed_in": "r²SCAN+U (U = 1.7 eV on Mn and 2.5 eV on Fe)", "before_relaxation": {"source": "a calculated one from the Materials Project", "space_group": "R-3", "cell": {"a": 8.552, "c": 21.927}, "sites": [["Mn", "3a", 0, 0, 0], ["Fe", "6c", 0, 0, 0.1467], ["Sb", "6c", 0, 0, 0.3558], ["P", "18f", 0.0069, 0.295, 0.7491], ["O", "18f", 0.0001, 0.1972, 0.8077], ["O", "18f", 0.0124, 0.1823, 0.0805], ["O", "18f", 0.0616, 0.2179, 0.6932], ["O", "18f", 0.0651, 0.2117, 0.4082]]}}, "values": {"formation_energy_eV_per_atom": -2.208, "energy_above_hull_meV_per_atom": 0, "band_gap_eV": 2.89, "gap_is_direct": false, "least_direct_gap_eV": 2.94, "density_g_per_cm3": 3.69, "volume_Å3_per_atom": 12.59, "magnetic_order": "ferrimagnetic", "kind_of_order_is_decided_in_this_method": true, "net_moment_μB_per_formula_unit": 5.0, "formation_energy_with_spin_orbit_eV_per_atom": -2.206, "band_gap_with_spin_orbit_eV": 2.88, "dimensions_of_bonding": 3, "is_polar": false, "nearest_neighbours_Å": {"P–O": 1.5, "Fe–O": 1.94, "Sb–O": 1.95, "Mn–O": 2.31}, "neighbours": {"Mn": "6 O at 2.31 Å", "Fe": "6 O (3 at 1.94 and 3 at 2.07 Å) [FeO₆ octahedron, angles 78 to 96°]", "Sb": "6 O (3 at 1.95 and 3 at 1.96 Å) [SbO₆ octahedron]", "P": "4 O at 1.50 to 1.56 Å", "O1": "1 P at 1.50 Å and 1 Fe at 1.94 Å (P–O–Fe 151°)", "O2": "1 P at 1.53 Å, 1 Fe at 2.07 Å and 1 Mn at 2.31 Å", "O3 and O4": "1 P at 1.55 to 1.56 Å and 1 Sb at 1.95 to 1.96 Å (P–O–Sb 141 to 142°)"}, "shortest_distances_of_other_pairs_Å": {"Mn–Fe": 3.18}, "lowest_mixture_of_other_formulas": [{"formula": "FeSb3(PO4)6", "space_group": "R3", "share_of_atoms": 0.486, "formation_energy_eV_per_atom": -2.158, "structure_is_from": "Alexandria"}, {"formula": "FePO4", "space_group": "P-1", "share_of_atoms": 0.257, "formation_energy_eV_per_atom": -2.197, "structure_is_from": "the Materials Project"}, {"formula": "Mn2P2O7", "space_group": "C2/m", "share_of_atoms": 0.157, "formation_energy_eV_per_atom": -2.459}, {"formula": "SbO(PO4)", "space_group": "C2/c", "share_of_atoms": 0.1, "formation_energy_eV_per_atom": -2.045, "structure_is_from": "the Materials Project"}], "energy_above_that_mixture_meV_per_atom": -4}, "notes_on_the_results": {"notes": ["Through its 6 O, Mn shares faces with 2 Fe, and corners with 6 P. Through its 6 O, Fe shares a face with 1 Mn, and corners with 6 P. Through its 6 O, Sb shares corners with 6 P. Through its 4 O, P shares corners with 1 Mn, 2 Fe and 2 Sb.", "The FePO₄ in the mixture lies 17 meV per atom below a measured form, which is in space group P3_121 (COD 1518115).", "Occupations of the d shells' natural orbitals, out of 1 for each spin, with U = 2.5 eV on Fe and 1.7 eV on Mn: Mn, majority 1.00 × 2, 0.99 × 3 and minority 0.06 × 2, 0.02, 0.01 × 2; Fe, majority 1.00, 0.99 × 4 and minority 0.21 × 2, 0.09 × 2, 0.07.", "The band gap is indirect, from the zone-boundary point k = (0.5, 0, 0.5) to the zone-boundary point k = (0, 0.5, 1). Both edges of the gap belong to the minority spin. The least direct gap within one spin lies at the zone-boundary point k = (0.5, 0, 0.5). Here k is in the reciprocal axes of the conventional cell."]}, "run_times": {"relaxation_and_ground_state": ["The learned potential PET-OMat, first guess at the structure, which DFT may not use (35 atoms): 14 s on 4 vCPUs (AMD EPYC).", "r²SCAN+U single point, 16 runs (spin-polarised): from 8 s (35 atoms, 3×3×3 k-mesh, light settings) to 29 s (70 atoms, 16 k-points, light settings) on 16 vCPUs (AMD EPYC), summing to 4.7 min.", "r²SCAN+U relaxation (35 atoms, 3×3×3 k-mesh, spin-polarised, 7 steps): 20 s on 16 vCPUs (AMD EPYC).", "r²SCAN+U single point with band energies, 3 runs (35 atoms, spin-polarised): from 16 s (16 k-points, bands at 15 k-points) to 40 s (98 k-points, bands at 45 k-points) on 16 vCPUs (AMD EPYC), summing to 94 s.", "r²SCAN+U+SOC single point with band energies (35 atoms, 16 k-points, bands at 15 k-points): 2.3 min on 16 vCPUs (AMD EPYC).", "Together these used 2.4 vCPU-hours."]}}